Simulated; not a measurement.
{"formula": "CaZrO3", "space_group": "Pnma", "property": "Seebeck coefficient against doping and temperature", "of": {"carriers": "holes"}, "method": {"name": "Boltzmann equation at a constant relaxation time, on r²SCAN's bands with spin–orbit coupling", "program": "The DFT code and BoltzTraP2 26.3.1", "known_error": "In our only tests with gaps over 1 eV in r²SCAN, on three oxides and TiCoSb, whose gaps reach 2.2 eV, it fell short of all 14 measured coefficients, typically by a third. Our checks add no k-points between the lines that a note describes, so a value can occasionally be off by several times what they show, above all where many bands cross near an edge, as in a supercell."}, "notes": ["Each mass is that of one parabolic band with as many holes and the same conductivity or Seebeck coefficient.", "The values without an axis are for grains of all orientations side by side.", "While one sign of carrier conducts, the coefficient depends on how the relaxation time changes with energy, and not on its length. The second set of values has scattering in proportion to the density of states, which in doped crystals missed measurements by more, nearly always falling short, and sometimes had the wrong sign.", "Doping only moves the Fermi level in the static crystal's bands, which is crude at 10²¹ per cm³. Phonon drag and polarons are left out, and whether the crystal can be so doped or so heated isn't calculated.", "The remaining notes are on the crystal's structure and ground state.", "The gap in r²SCAN is typically 20 to 30% too narrow, by our tests."], "caution": "Some of these results are doubtful; see the notes after them.", "structure": {"cell": {"a": 5.77, "b": 8.013, "c": 5.579}, "sites": [["Ca", "4c", 0.0516, 0.25, 0.4861], ["Zr", "4a", 0, 0, 0], ["O", "4c", 0.4583, 0.25, 0.6079], ["O", "8d", 0.2002, 0.5573, 0.6976]], "relaxed_in": "r²SCAN", "starting_structure": "a measured one from the Crystallography Open Database"}, "values": {"net_doping_per_cm3": [1e+18, 1e+19, 1e+20, 1e+21], "seebeck_coefficient_microvolt_per_K": {"300 K": [698, 501, 315, 177], "600 K": [864, 666, 469, 280], "900 K": [922, 723, 525, 330]}, "seebeck_coefficient_with_scattering_by_density_of_states_microvolt_per_K": {"300 K": [556, 359, null, 18], "600 K": [718, 520, 323, 140], "900 K": [807, 608, 411, 221]}, "seebeck_coefficient_by_axis_microvolt_per_K": {"a": {"300 K": [790, 593, 402, 223], "600 K": [896, 698, 500, 305], "900 K": [947, 749, 550, 353]}, "b": {"300 K": [666, 469, 282, null], "600 K": [null, null, null, null], "900 K": [null, null, null, null]}, "c": {"300 K": [746, 549, 363, 209], "600 K": [877, 679, 481, 288], "900 K": [930, 731, 533, 336]}}, "conductivity_over_relaxation_time_1e18_per_ohm_m_s": {"300 K": [0.01, 0.1, 0.93, 6.6], "600 K": [0.0049, 0.049, 0.48, null], "900 K": [null, null, null, null]}, "conductivity_over_relaxation_time_by_axis_1e18_per_ohm_m_s": {"a": {"300 K": [0.0043, 0.043, 0.43, 4.3], "600 K": [0.0033, 0.033, 0.33, 3.2], "900 K": [0.0029, 0.029, 0.29, 2.9]}, "b": {"300 K": [0.02, 0.2, 1.8, null], "600 K": [null, null, null, null], "900 K": [null, null, null, null]}, "c": {"300 K": [0.0054, 0.054, 0.52, 4.5], "600 K": [0.0034, 0.034, 0.33, 3.2], "900 K": [0.0027, 0.027, 0.27, 2.6]}}, "fermi_level_below_the_valence_band_top_eV": {"300 K": [-0.13, -0.07, -0.01, 0.06], "600 K": [-0.37, -0.25, -0.13, -0.01], "900 K": [-0.63, -0.45, -0.27, -0.09]}, "conductivity_mass_in_electron_masses": {"300 K": [2.8, 2.8, 3.0, 4.2], "600 K": [5.8, 5.8, 5.9, null], "900 K": [null, null, null, null]}, "seebeck_mass_in_electron_masses": {"300 K": [4.9, 4.9, 5.3, 7.8], "600 K": [8.8, 8.8, 8.9, 9.4], "900 K": [9.2, 9.2, 9.2, 9.3]}, "highest_power_factor_over_relaxation_time_1e10_W_per_m_K2_s": {"300 K": 21, "600 K": null, "900 K": null}, "doping_at_that_power_factor_per_cm3": {"300 K": 1e+21, "600 K": null, "900 K": null}, "seebeck_coefficient_at_that_power_factor_microvolt_per_K": {"300 K": 177, "600 K": null, "900 K": null}, "gap_of_these_bands_eV": 4.57}, "ground_state": {"method": "r²SCAN", "program": "dft", "energy_above_hull_meV_per_atom": 0, "magnetic_order": "none"}, "notes_on_the_results": {"notes": ["The bands have a gap of 4.57 eV, against a gap of 4.58 eV without spin–orbit coupling.", "Within 0.3 eV of their top, the valence bands have maxima at Γ (one valley), at Γ (one valley, 0.07 eV lower), at a point near k = (0.31, 0.29, 0.5) (4 valleys, 0.12 eV lower), at the zone-boundary point k = (0.5, 0, 0.5) (one valley, 0.12 eV lower) and further off at other points. Here k is in the reciprocal axes of the conventional cell. Valleys with a barrier of under 15 meV between them count as one. Where two bands cross, the interpolation can make the crossing look like a valley.", "The sums count the calculated bands' states within 1.2 eV of the band edges, with BoltzTraP2's limit on the Fermi function's argument (fd._FD_XMAX) set to 60. For the second set, our script finds the mean squared velocity at each energy in bins of 0.005 meV, on up to eight randomly shifted k-meshes.", "BoltzTraP2 interpolated the bands from 424 k-points that symmetry leaves distinct, and misses further points near the edges by about 2 meV. The crystal's lattice planes lie up to 8.0 Å apart, so each k-point near a band edge was put on a line of 12 across the zone, at right angles to those planes. As a check, the sums were repeated with lines of half as many, and with a Fourier series that is smoother from one line to the next, each time with other random shifts. That changes the given tables of Seebeck coefficients and conductivities by 5% or less, with a coefficient's size taken as at least 86 μV/K and at most 500. Any that it changes by over 5%, or doesn't give, is null, as is an axis's coefficient wherever its conductivity is. So is any mass or power factor that rests on one, or itself changes by over 10%, or whose best doping isn't settled.", "The highest power factor is sought among the dopings of 10¹⁷ to 10²¹ per cm³ that give the coefficient the carriers' own sign, and leave the Fermi level within 0.5 eV of the gap. At 300 K it is still rising at one of those limits.", "The remaining notes are on the crystal's structure and ground state.", "Learned potentials relaxed some other structures of this formula and put them higher, and DFT didn't calculate them, so one may still be lower."]}, "run_times": {"this_property": ["r²SCAN+SOC single point with band energies, 5 runs (20 atoms, 36 k-points): from 23 s (bands at 9 k-points) to 8.7 min (bands at 148 k-points) on 16 vCPUs, summing to 21 min.", "BoltzTraP2, band interpolation and Boltzmann transport, 3 runs (20 atoms, 22 bands): from 76 s (236 irreducible k-points) to 87 s (424 irreducible k-points) on 4 vCPUs (AMD EPYC), summing to 4.0 min.", "BoltzTraP2, band interpolation and search for valleys (20 atoms, 22 bands, 133 irreducible k-points): 3 s on 4 vCPUs (Intel Xeon).", "Together these used 5.8 vCPU-hours."]}}